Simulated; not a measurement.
{"formula": "Ag3(AsF6)F6", "space_group": "P-1", "property": "band gap and magnetic moments under pressure", "method": {"name": "r²SCAN, from cells of slightly less and more volume with the shape and atoms relaxed, at 0 K", "program": "dft", "known_error": "In our tests of r²SCAN on nine mostly stiff crystals without moments, the gap's dE/d ln V was on average 1.0 eV from the measured one and its dE/dP 7 meV per GPa, though a soft crystal's error per GPa can be many times that, and those tests say nothing of a magnet's slopes."}, "notes": ["The remaining notes are on the crystal's structure and ground state.", "r²SCAN can choose the wrong magnetic order, or give one to a crystal that really has none."], "caution": "The crystal's structure or ground state is in some doubt; see the notes after the results.", "structure": {"cell": {"a": 5.146, "b": 5.739, "c": 7.791, "alpha": 80.22, "beta": 84.95, "gamma": 86.46}, "sites": [["Ag", "1a", 0, 0, 0], ["Ag", "1b", 0, 0, 0.5], ["Ag", "1e", 0.5, 0.5, 0], ["As", "1h", 0.5, 0.5, 0.5], ["F", "2i", 0.1131, 0.9951, 0.7447], ["F", "2i", 0.169, 0.6541, 0.0746], ["F", "2i", 0.2568, 0.3619, 0.4177], ["F", "2i", 0.3044, 0.5094, 0.6903], ["F", "2i", 0.3517, 0.1951, 0.0625], ["F", "2i", 0.3663, 0.7788, 0.4095]], "relaxed_in": "r²SCAN", "starting_structure": "a calculated one from the Alexandria database"}, "values": {"gap_slope_with_pressure_meV_per_GPa": 67.2, "gap_slope_with_log_volume_eV": -1.28, "least_direct_gap_slope_with_log_volume_eV": -1.39, "log_moment_slope_with_log_volume": -1.08, "hydrostatic_bulk_modulus_GPa": 19.0}, "ground_state": {"method": "r²SCAN", "program": "dft", "energy_above_hull_meV_per_atom": 0, "band_gap_eV": 0.24, "magnetic_order": "ferrimagnetic"}, "notes_on_the_results": {"notes": ["With 1% less and more volume (steps of 0.01 in ln V), and the shape and atoms relaxed, in the same magnetic order, the pressure changes by +0.20 and −0.18 GPa, which is a bulk modulus of 19.0 GPa. Each 1% of volume changes a by 0.54%, b by 0.04% and c by 0.28%, and the angles too.", "The r²SCAN gap changes by +13 meV when squeezed and by −13 meV when stretched, so dE/d ln V is −1.28 eV and dE/dP is 67.2 meV per GPa.", "The least direct gap changes by +13 meV when squeezed and by −15 meV when stretched, so its dE/d ln V is −1.39 eV and its dE/dP is 72.9 meV per GPa.", "The integral of the spin density's size, which is 0.08 μB per atom, changes by +1.01% when squeezed and by −1.14% when stretched, so d ln m/d ln V is −1.08.", "The remaining notes are on the crystal's structure and ground state.", "Its opposed Ag moments are equal, as in an antiferromagnet, and it counts as ferrimagnetic only because no symmetry relates their sites.", "Without a U, the gap in r²SCAN of a compound with moments on an open d shell can be several times too narrow."]}, "run_times": {"this_property": ["r²SCAN relaxation in a fixed cell, 11 runs (16 atoms, 196 k-points, spin-polarised): from 35 s (2 steps) to 96 s (6 steps) on 16 vCPUs (AMD EPYC), summing to 12 min.", "r²SCAN single point with band energies, 3 runs (16 atoms, 196 k-points, bands at 306 k-points, spin-polarised): 36 to 39 s each on 16 vCPUs (AMD EPYC), summing to 1.9 min.", "Together these used 3.6 vCPU-hours."]}}